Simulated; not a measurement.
{"formula": "Ba2BiCl", "space_group": "R-3m", "property": "relaxed structure and formation energy", "method": {"name": "r²SCAN+rVV10", "program": "dft"}, "notes": ["A learned potential took the relaxation's first steps, and DFT finished it. No distortion of lower symmetry was looked for, except any that an order of spins or orbitals brings, so the crystal may be unstable against one.", "The values with spin–orbit coupling rest on a further run, with no atom moved. All the others leave it out.", "The hull is built from a list of measured and predicted phases of these elements, in the same method. Most of those were relaxed by a learned potential and then loosely by DFT, which in a few left the potential's cell as it was.", "Without spin–orbit coupling, which lowers free atoms of Tl, Pb, Bi and Po, the cohesive energy is too high.", "The formation energy is relative to bcc Ba, rhombohedral Bi and Cl₂ molecules.", "Our list of phases has no other structure of this formula, so none was compared.", "Without spin–orbit coupling, the gap in r²SCAN+rVV10 of a compound of Pb, Bi or Po can be far wider than the real one, as it is in PbTe and Bi₂Te₃.", "With spin–orbit coupling a gap in r²SCAN+rVV10 is usually too narrow, so it needn't be nearer the real one than the gap without."], "values": {"formation_energy_eV_per_atom": -1.836, "energy_above_hull_meV_per_atom": 96, "cohesive_energy_eV_per_atom": 3.91, "band_gap_eV": 0.94, "gap_is_direct": false, "least_direct_gap_eV": 1.09, "density_g_per_cm3": 5.45, "volume_Å3_per_atom": 39.53, "magnetic_order": "none", "formation_energy_with_spin_orbit_eV_per_atom": -1.829, "band_gap_with_spin_orbit_eV": 0.5, "least_direct_gap_with_spin_orbit_eV": 0.8, "dimensions_of_bonding": 3, "is_polar": false, "nearest_neighbours_Å": {"Ba–Cl": 3.4, "Ba–Bi": 3.44}, "neighbours": {"Ba": "3 Cl at 3.40 Å and 3 Bi at 3.44 Å", "Bi": "6 Ba at 3.44 Å [octahedron, angles 86 to 94°]", "Cl": "6 Ba at 3.40 Å [ClBa₆ octahedron, angles 84 to 96°]"}, "lowest_mixture_of_other_formulas": [{"formula": "Ba5Bi3Cl", "space_group": "P6_3/mcm", "share_of_atoms": 0.75, "formation_energy_eV_per_atom": -1.566, "structure_is_from": "our own calculations"}, {"formula": "BaCl2", "space_group": "Pnma", "share_of_atoms": 0.25, "formation_energy_eV_per_atom": -3.03, "structure_is_from": "the Materials Project"}], "energy_above_that_mixture_meV_per_atom": 96}, "structure": {"cell": {"a": 5.044, "c": 21.53}, "sites": [["Ba", "6c", 0, 0, 0.248], ["Bi", "3a", 0, 0, 0], ["Cl", "3b", 0, 0, 0.5]], "relaxed_in": "r²SCAN+rVV10", "before_relaxation": {"source": "a calculated one, made by putting other elements into a structure from the Materials Project or the Crystallography Open Database and relaxing it with the learned potential PET-OMat", "space_group": "R-3m", "cell": {"a": 5.04, "c": 23.134}, "sites": [["Ba", "6c", 0, 0, 0.2517], ["Bi", "3a", 0, 0, 0], ["Cl", "3b", 0, 0, 0.5]]}}, "notes_on_the_results": {"notes": ["Through its 3 Cl, Ba shares edges with 3 Ba, and corners with 9 Ba (Ba–Cl–Ba 96 to 180°). That count leaves out Bi.", "No moments survive from a start with parallel spins.", "The band gap is indirect, from Γ to the zone-boundary point k = (0, 0.5, 1). The least direct gap lies at the zone-boundary point k = (0, 0.5, 1). Here k is in the reciprocal axes of the conventional cell."], "on_the_method": {"known_error": "On compounds with a large volume per atom in our tests, it missed measured formation enthalpies by 0.06 eV per atom and volumes by 1.7% on average. Its competing phases and elements may have used any of our builds. Put on one zero, their energies agreed within 0.13 meV per atom in nine of ten, but about one magnetic run in fifty ended in another state."}}, "run_times": {"relaxation_and_ground_state": ["r²SCAN+rVV10 single point, 2 runs (4 atoms): 8 s (64 k-points, spin-polarised) and 8 s (108 k-points) on 4 vCPUs (Intel Xeon).", "r²SCAN+rVV10 relaxation, 3 runs (4 atoms): from 6 s (196 k-points, 2 steps) to 16 s (256 k-points, 4 steps) on 4 vCPUs (Intel Xeon), summing to 36 s.", "r²SCAN+rVV10 single point with band energies, 2 runs (4 atoms, 196 k-points): 8 s (bands at 8 k-points) and 13 s (bands at 98 k-points) on 4 vCPUs (Intel Xeon).", "r²SCAN+rVV10+SOC single point with band energies (4 atoms, 108 k-points, bands at 10 k-points): 9 s on 4 vCPUs (Intel Xeon).", "r²SCAN+rVV10+SOC single point with band energies (4 atoms, 108 k-points, with a search for the band edges over many further k-points): 8 s on 16 vCPUs (Intel Xeon).", "Together these used 7.6 vCPU-minutes."]}}